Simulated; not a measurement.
{"what": "the S 2p, Si 2p and O 1s XPS lines at a defect", "defect": "a dangling bond on Si, backed by three C", "passivant": "SH", "place": "0.8 Å into the 4H-SiC from interface 1, the Si face, (0001), of 4H-SiC under SiO₂", "stack": "SiO₂ on the polar faces of 4H-SiC", "series": ["XPS lines: one dangling bond's passivants (at H183, a dangling bond on Si, backed by three C) in a stack of SiO₂ on the polar faces of 4H-SiC, by the passivant"], "model": "The clean cell has 282 atoms and is 11.1 × 11.1 Å in the plane. It repeats 15 Å of 4H-SiC and 11 Å of amorphous SiO₂, with no vacuum. In the plane the 4H-SiC has r²SCAN's lattice constant (a = 3.078 Å). The film is one small, fully bonded network of about 2.2 g/cm³, which stands in for the glass. Interface 1 has 11 Si–O bonds to the film, with one C adatom on three Si. Interface 2 has eight C–Si and three C–O bonds to the film. The cell is one of 48 networks that were annealed by switching bonds under a model of springs, with eight H atoms on chosen sorts of site. The learned potential PET-MAD relaxed the lowest, and r²SCAN chose among eight for a low energy, a clean gap, a small field in the channel and a usual density. The cell was aged until 47 anneals and pushes with PET-MAD proposed nothing that r²SCAN put 0.01 eV lower. r²SCAN then relaxed its atoms and its period. A real interface has many local structures, and this is only one.", "method": "XPS binding energies by ΔSCF in VASP 6.6.1, with plane waves to 420 eV and PAW potentials, in the screened hybrid HSE06, the meta-GGA r²SCAN and the GGA PBEsol, each self-consistent. A binding energy is the total energy with one core electron taken from one atom, less the ground state's, with the atoms held. The valence electrons relax about the hole. The hole is spherical and has no spin, and the other core electrons are frozen, so there are no multiplets, spin–orbit splittings, satellites or widths. The structures were relaxed beforehand in our DFT code's HSE06. The runs have the one k-point (¼, ¼, ¼). The electron leaves the cell, and the hole's periodic images are removed by this study's own solution of Komsa and Pasquarello's model, with the layers' calculated optical permittivities. That leaves a lone hole at its nearest interface, with the thick layer on each side going on for ever, and with any layer of under 8.5 Å between them as it is. No layer has free carriers. The defect has the lowest form that a search found near its site, from starts that were built by rule or proposed by learned potentials. It's named as it was built, and its bonds show what it became. Only a few of the added and near atoms have a hole. Most near ones were picked for a bond to an added atom or for the largest change of their potential in our DFT code, so they aren't typical. Each charge has the spin that a search for lower electronic states found in our DFT code, and keeps it with the hole. Of the charges that stayed at the defect, those given are up to three that HSE06 has lowest as the Fermi level crosses the gap of 4H-SiC, with the one at its top, and the neutral one of a bare O vacancy. None under −4 was tried, and those over +4 only for some impurities and added protons. The defect's own images are removed by that model too, with static permittivities, and its cell is lined up with the clean stack at the far atoms. The PAW files are C, H, O, S_GW and Si_GW. VASP's warning from BRMIX comes once, as a charged cell's run starts from neutral atoms' densities, and is harmless there. Where mixing didn't settle, a run went on by direct minimisation, and any error from FEXCP is that first try's.", "known_errors": "Against measurements, this study's HSE06 values (r²SCAN's at metals) were off on average by 0.32 eV (28.4%) in 55 shifts of atoms at interfaces or defects (with the right sign in 50 of the 51 of 0.3 eV or more), 0.33 eV (12.1%) in 16 shifts between layers (with the right sign in 16 of the 16 of 0.3 eV or more) and 0.42 eV (42% of a typical shift of 1 eV) in 38 lines counted from another element's or from a metal's Fermi level. Our marks are 25% with nine right signs in ten for each of the first two groups, and 0.5 eV for the third. By those, the first misses. Without GeO₂'s values, whose miss led us to change Ge's PAW file, the first group was 0.29 eV (26.6%) off, and the first misses. 49 more measured values have no calculated one. A measured peak's assignment to a bonding is itself often inferred, and some were measured on another shell, as Ga's and Ge's 3d. Of the shifts in the first two groups, Si's 36 were 0.20 eV (10.8%) off; O's 12 were 0.50 eV (32.1%) off. As a test of the frozen core, HSE06's shifts between gas molecules were set against all-electron ΔSCF in PySCF: S 2p was, on average over 2 shifts, 0.52 eV (7%) too large; Si 2p was, on average over 5 shifts, 0.26 eV (12%) too large; O 1s was, on average over 15 shifts, 0.02 eV (1%) off. In r²SCAN, a cell of twice the area moved six shifts in three clean stacks by up to 0.04 eV (4% of a shift of 1 eV), and a 4 × 4 mesh of k-points by up to 0.01. A shift between two layers includes this model's interface dipole. Its error can only be judged from the band offsets, which have the functional's own error too. In our DFT code's HSE06 its barrier for holes from 4H-SiC into amorphous SiO₂, at its (0001) face, is 0.64 eV (23%) under the median of 4 laboratories' measurements, which span 1.1 eV. Over this study's defects the size checks average 0.02, 0.03 and 0.07 eV at charges 0, ±1 and ±2 (about 9, 3 and 6% of the initial-state changes), though far-reaching forms have none. At ±3 and ±4, where few have one, the correction for the defect's images averages 0.4 eV (25%). No higher charge has one, so those are the least sure. ", "notes": ["An unpaired electron splits the lines of the atoms that it lies on, and the values are of the mean.", "No value is given where it wasn't run, as r²SCAN's hole had drawn electrons into an empty level. That is so in HSE06 for S283 in charge +1 and O264 in charge +1.", "No value is given where the hole pulls an empty level under the filled ones, and draws electrons into it, which sudden photoemission need not do. That is so in r²SCAN and PBEsol for S283 in charge +1, Si171 in charge +1 and O264 in charge +1."], "conventions": "A shift is positive where the binding energy is higher, and counts from a layer's mean line in the clean stack: Si 2p from that of the 4H-SiC and O 1s from that of the amorphous SiO₂. A mean line is that of the layer's regular inner atoms, with their mean initial state and the mean screening of up to three of them. A shift's initial-state part is that of the core's Kohn–Sham level in the ground state, and its final-state part is the rest, which comes from how the hole is screened. Each binding energy is calculated as a difference from the same line in a gas, and put on an absolute scale by the measured S 2p₃/₂ at 170.2 eV in H₂S (as given in Jolly, Lawrence Berkeley Laboratory report LBL-2565, 1974), Si 2p at 107.3 eV in SiH₄ (as given in Ozaki, arXiv:1607.05544, 2016) and O 1s at 539.9 eV in H₂O (as given in Huang, J. Chem. Theory Comput., 20, 7990, 2024). A shift uses no measured value. The valence edge of 4H-SiC is its bulk's, at the layer's middle in the clean stack, in each functional's own bands, and a crystal's includes spin–orbit coupling. Its distance from this cell's last filled level is our DFT code's, with r²SCAN's for PBEsol. A measurement from the Fermi level is higher by that level's height over the edge. An IAO charge is an atom's charge in our DFT code's intrinsic atomic orbitals, in HSE06, without the hole. Atoms keep their numbers in the clean stack. A depth counts from the plane that divides two layers, which an interface's own atoms can lie on either side of. Interface 1 is the Si face, (0001), of 4H-SiC under SiO₂. Interface 2 is the C face, (000-1), of 4H-SiC under SiO₂. Added atoms follow the last. A change is an atom's binding energy with the defect, less its own in the clean stack. Places in Å count from the defect's centre, with z across the layers.", "mean_lines_of_the_clean_stack": [{"line": "Si 2p", "layer": "4H-SiC", "inner_atoms": 60, "of_which_a_hole_counts_in_the_mean": 1, "shift_eV": "the zero", "Si 2p binding energy from the valence edge of 4H-SiC, eV": {"HSE06": 99.22, "r²SCAN": 99.57, "PBEsol": 99.78}, "standard_deviation_of_their_initial_state_shifts_in_PBEsol_eV": 0.14, "slope_of_the_layer's_initial_state_shifts_along_z_in_PBEsol_eV_per_nm": -0.16, "part of the line that is screening by the other layers, in the continuum model, eV": 0.04}, {"line": "Si 2p", "layer": "amorphous SiO₂", "inner_atoms": 13, "of_which_a_hole_counts_in_the_mean": 3, "shift_eV": {"HSE06": 2.51, "r²SCAN": 2.57, "PBEsol": 2.38}, "Si 2p binding energy from the valence edge of 4H-SiC, eV": {"HSE06": 101.73, "r²SCAN": 102.15, "PBEsol": 102.16}, "standard_deviation_of_their_initial_state_shifts_in_PBEsol_eV": 0.21, "slope_of_the_layer's_initial_state_shifts_along_z_in_PBEsol_eV_per_nm": 0.25, "part of the line that is screening by the other layers, in the continuum model, eV": -0.19}, {"line": "O 1s", "layer": "amorphous SiO₂", "inner_atoms": 29, "of_which_a_hole_counts_in_the_mean": 3, "shift_eV": "the zero", "O 1s binding energy from the valence edge of 4H-SiC, eV": {"HSE06": 530.75, "r²SCAN": 531.24, "PBEsol": 531.48}, "standard_deviation_of_their_initial_state_shifts_in_PBEsol_eV": 0.14, "slope_of_the_layer's_initial_state_shifts_along_z_in_PBEsol_eV_per_nm": 0.25, "part of the line that is screening by the other layers, in the continuum model, eV": -0.17}], "the_same_atoms_in_the_clean_stack": [{"atom": "Si171", "place": "0.8 Å into the 4H-SiC from interface 1", "bonds_angstrom": {"H183": 1.458, "C156": 1.883, "C153": 1.886, "C155": 1.902}, "iao_charge": 0.9, "Si 2p shift, eV": {"HSE06": -0.26, "r²SCAN": -0.24, "PBEsol": -0.25}, "parts_of_PBEsol's_shift_eV": {"initial_state": -0.48, "final_state": 0.23}}, {"atom": "O264", "place": "2.4 Å into the amorphous SiO₂ from interface 1", "bonds_angstrom": {"Si211": 1.615, "Si220": 1.624}, "bond_angles_degrees": [159], "iao_charge": -0.92, "O 1s shift, eV": {"HSE06": -0.14, "r²SCAN": -0.14, "PBEsol": -0.15}, "parts_of_PBEsol's_shift_eV": {"initial_state": 0.11, "final_state": -0.26}}], "with_the_defect": [{"charge": "+1", "net_spin_moment_mu_B": 1, "hirshfeld_spins_in_dft's_HSE06": {"O264": 0.16, "S283": 0.62}, "Fermi levels at which our DFT code's HSE06 has it lowest of the charges that stayed at the defect, in eV over the valence edge of 4H-SiC where that layer comes nearest, in a gap of 3.13 eV": [0.0, 0.18], "place": "0.7 Å into the amorphous SiO₂ from interface 1", "new_bonds_angstrom": {"Si171–S283": 2.27, "S283–H284": 1.35}, "atoms_with_a_hole": [{"atom": "S283", "which": "added", "place": "1.3 Å into the amorphous SiO₂ from interface 1", "bonds_angstrom": {"H284": 1.354, "Si171": 2.267}, "bond_angles_degrees": [100], "iao_charge": 0.17}, {"atom": "Si171", "which": "bonded to the added S", "place": "0.8 Å into the 4H-SiC from interface 1", "bonds_angstrom": {"C156": 1.858, "C153": 1.868, "C155": 1.88, "S283": 2.267}, "iao_charge": 1.0, "Si 2p shift, eV": {"HSE06": 1.29}, "change_eV": {"HSE06": 1.54}}, {"atom": "O264", "which": "2.6 Å from the defect's centre", "place": "2.4 Å into the amorphous SiO₂ from interface 1", "bonds_angstrom": {"Si220": 1.648, "Si211": 1.65}, "bond_angles_degrees": [164], "iao_charge": -0.87}], "near_atoms_angstrom": {"S283": [-0.3, -0.46, 0.6], "H284": [-0.21, 0.86, 0.92], "Si171": [0.51, -0.4, -1.52], "C153": [-1.19, -0.93, -2.08], "O277": [-2.53, 0.49, 0.06], "O264": [1.76, -0.74, 1.73], "C156": [0.98, 1.32, -2.03], "O225": [-0.22, 2.74, 0.18], "O241": [2.47, 1.46, 0.3], "Si179": [-2.43, 0.37, -1.58], "Si172": [-0.28, 2.6, -1.48], "Si220": [2.33, 0.81, 1.78], "C155": [1.89, -1.6, -1.96], "O226": [1.18, -3.01, 0.33], "O236": [1.26, 1.6, 2.7], "Si211": [1.64, -2.39, 1.76], "Si174": [2.69, 1.75, -1.33], "Si168": [1.38, -3.29, -1.3], "Si138": [-1.15, -0.9, -4.0], "Si141": [1.01, 1.33, -3.94], "Si140": [1.88, -1.62, -3.91]}, "PBEsol's initial-state changes of the near atoms' lines, with no hole, eV": {"Si171 2p": 1.57, "C153 1s": 0.69, "O277 1s": 0.84, "O264 1s": 1.21, "C156 1s": 0.75, "O225 1s": 0.74, "O241 1s": 0.62, "Si179 2p": 0.55, "Si172 2p": 0.55, "Si220 2p": 0.71, "C155 1s": 0.75, "O226 1s": 0.58, "O236 1s": 0.78, "Si211 2p": 0.7, "Si174 2p": 0.5, "Si168 2p": 0.47, "Si138 2p": 0.43, "Si141 2p": 0.52, "Si140 2p": 0.51}}, {"charge": "0", "net_spin_moment_mu_B": 0, "Fermi levels at which our DFT code's HSE06 has it lowest of the charges that stayed at the defect, in eV over the valence edge of 4H-SiC where that layer comes nearest, in a gap of 3.13 eV": [0.19, 3.13], "place": "0.8 Å into the amorphous SiO₂ from interface 1", "new_bonds_angstrom": {"Si171–S283": 2.27, "Si211–S283": 2.42, "S283–H284": 1.34}, "atoms_with_a_hole": [{"atom": "S283", "which": "added", "place": "1.3 Å into the amorphous SiO₂ from interface 1", "bonds_angstrom": {"H284": 1.342, "Si171": 2.272, "Si211": 2.423}, "bond_angles_degrees": [101, 107, 112], "iao_charge": -0.13, "S 2p₃/₂ binding energy from the valence edge of 4H-SiC, eV": {"HSE06": 161.28, "r²SCAN": 161.67, "PBEsol": 161.88}}, {"atom": "Si171", "which": "bonded to the added S", "place": "0.8 Å into the 4H-SiC from interface 1", "bonds_angstrom": {"C153": 1.87, "C155": 1.889, "C156": 1.899, "S283": 2.272}, "iao_charge": 0.98, "Si 2p shift, eV": {"HSE06": 0.72, "r²SCAN": 0.69, "PBEsol": 0.65}, "parts_of_PBEsol's_shift_eV": {"initial_state": 0.61, "final_state": 0.04}, "change_eV": {"HSE06": 0.98, "r²SCAN": 0.94, "PBEsol": 0.91}, "parts_of_PBEsol's_change_eV": {"initial_state": 1.09, "final_state": -0.18}}, {"atom": "O264", "which": "2.8 Å from the defect's centre", "place": "2.6 Å into the amorphous SiO₂ from interface 1", "bonds_angstrom": {"Si220": 1.593, "Si211": 1.644}, "bond_angles_degrees": [168], "iao_charge": -0.93, "O 1s shift, eV": {"HSE06": -0.93, "r²SCAN": -0.91, "PBEsol": -0.91}, "parts_of_PBEsol's_shift_eV": {"initial_state": -0.49, "final_state": -0.42}, "change_eV": {"HSE06": -0.78, "r²SCAN": -0.78, "PBEsol": -0.76}, "parts_of_PBEsol's_change_eV": {"initial_state": -0.6, "final_state": -0.16}}], "near_atoms_angstrom": {"S283": [-0.16, -0.61, 0.5], "H284": [-0.42, 0.59, 1.06], "Si171": [0.58, 0.02, -1.56], "C153": [-1.11, -0.43, -2.22], "O277": [-2.4, 1.03, -0.04], "O264": [2.11, -0.18, 1.82], "Si211": [1.67, -1.75, 1.6], "C156": [1.06, 1.78, -2.09], "Si179": [-2.32, 0.86, -1.66], "O226": [1.49, -2.65, 0.2], "C155": [1.99, -1.13, -2.08], "Si178": [-1.7, -2.16, -1.61], "O225": [-0.13, 3.25, 0.09], "Si220": [2.46, 1.37, 1.71], "Si168": [1.51, -2.83, -1.42], "O236": [1.35, 2.15, 2.61], "O281": [0.78, -2.3, 2.86], "Si174": [2.77, 2.24, -1.41], "Si138": [-1.06, -0.4, -4.1], "Si141": [1.1, 1.81, -4.01], "Si140": [1.97, -1.13, -4.0]}, "PBEsol's initial-state changes of the near atoms' lines, with no hole, eV": {"Si171 2p": 1.09, "C153 1s": -0.01, "O277 1s": 0.06, "O264 1s": -0.6, "Si211 2p": -0.03, "C156 1s": 0.44, "Si179 2p": 0.07, "O226 1s": -0.41, "C155 1s": 0.19, "Si178 2p": 0.05, "O225 1s": 0.11, "Si220 2p": -0.32, "Si168 2p": -0.2, "O236 1s": 0.03, "O281 1s": -0.32, "Si174 2p": 0.03, "Si138 2p": -0.06, "Si141 2p": 0.23, "Si140 2p": 0.1}}], "agreement_of_the_functionals_on_the_changes": {"margin": 0.1, "all methods": {"on_each_atom's_sign": {"agree": 2, "disagree": 0}, "on_each_pair's_order": {"agree": 1, "disagree": 0}}, "r²SCAN against HSE06": {"on_each_atom's_sign": {"agree": 2, "disagree": 0}, "on_each_pair's_order": {"agree": 1, "disagree": 0}, "mean_difference": -0.02, "mean_absolute_difference_as_percent_of_the_mean_size": 2.3, "mean_absolute_difference_in_changes_between_atoms_as_percent_of_their_mean_size": 2.3}, "PBEsol against HSE06": {"on_each_atom's_sign": {"agree": 2, "disagree": 0}, "on_each_pair's_order": {"agree": 1, "disagree": 0}, "mean_difference": -0.025, "mean_absolute_difference_as_percent_of_the_mean_size": 5.1, "mean_absolute_difference_in_changes_between_atoms_as_percent_of_their_mean_size": 5.1}}, "median minutes for one hole on 32 CPUs, with each functional starting from the last one's orbitals": {"PBEsol": 2.9, "r²SCAN": 3.8, "HSE06": 17.9}, "run_times": ["single points of the ground state in VASP, in PBEsol, then r²SCAN, then HSE06, 3 runs (282 to 283 atoms): 1,246 to 2,887 s each on 32 vCPUs (AMD EPYC, Intel Xeon).", "single points with a core hole in VASP, in PBEsol, then r²SCAN, then HSE06, 13 runs (282 to 283 atoms): 1,080 to 5,966 s each on 32 vCPUs (AMD EPYC, Intel Xeon).", "single points with a core hole in VASP, in PBEsol, then r²SCAN, 2 runs (283 atoms): 1,070 to 1,224 s each on 32 vCPUs (AMD EPYC, Intel Xeon)."]}